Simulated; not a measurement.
{"formula": "Ba2PrRuO6", "space_group": "C2/m", "property": "orbital make-up of the electronic states", "method": {"name": "r²SCAN, with Löwdin's projections of the states", "program": "our DFT code", "known_error": "In our tests on 61 crystals, our DFT code and VASP agreed within 0.05 eV on a centre and 1 point on a share nine times in ten, but another choice of orbitals often changes a share by 10 to 60% of itself, and typically moves a centre by 0.1 eV, or by 0.3 for an early metal's d and 0.7 for a metal's p."}, "notes": ["Our DFT code projects the states on free atoms' orbitals, made orthogonal by Löwdin's method, and our own script averages over energy, so counts and shares are approximate.", "A shell's centre is the mean energy of the middle 80% of its filled states, over all its element's atoms, and its marks are the means around their 10% and 90% points. Its count includes its share of the bonds, so a formally empty shell has one too.", "What a shell has below the lowest energy that is counted, as in the 2s bands of N, O and F, is left out, so its count can be short.", "Energies are from the valence-band top, and states are counted down to −12 eV, or −17 for Ba 5p. A shell may have gaps between its marks, so its centre is a mean and needn't be a level. Weight in a distant band can pull a mark far out, and the centre too.", "The shares of the highest filled and the lowest empty state are means over any states that are degenerate with them. Those within 0.3 eV can differ, since a flatter band nearby can outweigh that state.", "The rest of the states lies in shells that aren't named, such as most elements' outer s, or in no orbital, as between the atoms. Most metals' empty p shells aren't projected on, so their neighbours' counts and shares take in part of that weight.", "The empty d shell of Ba is projected on for the shares, and not for the counts.", "The d shells of Ba and Pr are wide enough to take in part of the neighbours' states, so their weight in the filled states can be too high.", "These states are calculated without spin–orbit coupling, which would split Ba 5p.", "The remaining notes are on the crystal's structure and ground state.", "Pr is calculated as trivalent, with its 4f electrons held in the core, so their moment and levels are left out. Its PAW file is pslibrary's, regenerated with an added f projector that was set by agreement with VASP.", "Pr's filled 4f level can really lie above the anions' bands, and narrow the gap greatly.", "r²SCAN can choose the wrong magnetic order, or give one to a crystal that really has none."], "caution": "The crystal's structure or ground state is in some doubt; see the notes after the results.", "values": {"filled_shells": {"Ba 5p": {"electrons_per_atom": 5.9, "centre_eV": -11.52, "lower_mark_eV": -11.7, "upper_mark_eV": -11.0}, "Pr 5d": {"electrons_per_atom": 1.5, "centre_eV": -3.04, "lower_mark_eV": -7.0, "upper_mark_eV": -1.2}, "Ru 4d": {"electrons_per_atom": 5.5, "centre_eV": -4.07, "lower_mark_eV": -5.4, "upper_mark_eV": -0.3}, "O 2p": {"electrons_per_atom": 5.0, "centre_eV": -2.38, "lower_mark_eV": -4.8, "upper_mark_eV": -0.9}}, "shares_within_0.3_eV_of_the_valence_band_top_percent": {"O 2p": 53, "Ru 4d": 39, "Ba 5d": 4, "Pr 5d": 2, "the rest": 3}, "shares_within_0.3_eV_of_the_conduction_band_bottom_percent": {"Ru 4d": 63, "O 2p": 19, "Pr 5d": 12, "Ba 5d": 4, "the rest": 2}, "shares_of_the_highest_filled_state_percent": {"O 2p": 55, "Ru 4d": 39, "Ba 5d": 3, "the rest": 2}, "shares_of_the_lowest_empty_state_percent": {"Ru 4d": 65, "Pr 5d": 15, "O 2p": 14, "Ba 5d": 5, "the rest": 2}}, "structure": {"cell": {"a": 10.431, "b": 6.018, "c": 6.075, "beta": 125.27}, "sites": [["Ba", "4i", 0.2482, 0, 0.7453], ["Pr", "2a", 0, 0, 0], ["Ru", "2d", 0, 0.5, 0.5], ["O", "4i", 0.2731, 0, 0.2229], ["O", "8j", 0.0266, 0.2706, 0.3007]], "relaxed_in": "r²SCAN", "starting_structure": "a calculated one from the Materials Project"}, "ground_state": {"method": "r²SCAN", "program": "our DFT code", "energy_above_hull_meV_per_atom": 0, "magnetic_order_without_4f_moments": "antiferromagnetic"}, "notes_on_the_results": {"notes": ["The highest energy at which Ba 5p holds most of the states is −11.33 eV, and the next band begins 5.50 eV above that.", "The remaining notes are on the crystal's structure and ground state.", "Without a U, the gap in r²SCAN of a compound with moments on an open d shell can be several times too narrow.", "The ground state leaves out spin–orbit coupling, which is strong on Ru, and can change or remove the moments, and with them the order and any gap."]}, "run_times": {"this_property": ["Our DFT code, r²SCAN single point with density of states, 2 runs (20 atoms, 48 k-points, 567-point k-mesh for the density of states, spin-polarised): 2.2 min each on 16 vCPUs (AMD EPYC).", "Of these, the runs added for the analysis of the shells (methods run: r²SCAN) used 36 vCPU-minutes.", "Of these, the runs added for the analysis of the band edges (methods run: r²SCAN) used 35 vCPU-minutes.", "A calculation may also rest on runs that weren't added for it."]}}